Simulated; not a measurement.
{"formula": "Dy3Si2O6Cl5", "space_group": "C2/m", "property": "orbital make-up of the electronic states", "method": {"name": "r²SCAN, with Löwdin's projections of the states", "program": "our DFT code", "known_error": "In our tests on 61 crystals, our DFT code and VASP agreed within 0.05 eV on a centre and 1 point on a share nine times in ten, but another choice of orbitals often changes a share by 10 to 60% of itself, and typically moves a centre by 0.1 eV, or by 0.3 for an early metal's d and 0.7 for a metal's p."}, "notes": ["Our DFT code projects the states on free atoms' orbitals, made orthogonal by Löwdin's method, and our own script averages over energy, so counts and shares are approximate.", "A shell's centre is the mean energy of the middle 80% of its filled states, over all its element's atoms, and its marks are the means around their 10% and 90% points. Its count includes its share of the bonds, so a formally empty shell has one too.", "What a shell has below the lowest energy that is counted, as in the 2s bands of N, O and F, is left out, so its count can be short.", "Energies are from the valence-band top, and states are counted down to −12 eV. A shell may have gaps between its marks, so its centre is a mean and needn't be a level. Weight in a distant band can pull a mark far out, and the centre too.", "The shares of the highest filled and the lowest empty state are means over any states that are degenerate with them. Those within 0.3 eV can differ, since a flatter band nearby can outweigh that state.", "The rest of the states lies in shells that aren't named, such as most elements' outer s, or in no orbital, as between the atoms. Most metals' empty p shells aren't projected on, so their neighbours' counts and shares take in part of that weight.", "The d shell of Dy is wide enough to take in part of the neighbours' states, so its weight in the filled states can be too high.", "The remaining notes are on the crystal's structure and ground state.", "Dy is calculated as trivalent, with its 4f electrons held in the core, so their moment and levels are left out. Its PAW file is pslibrary's, regenerated with an added f projector that was set by agreement with VASP.", "The gap in r²SCAN is usually too narrow, but the 4f levels that are left out, above all Pr's and Tb's, can really lie inside a wide gap, and make the real one narrower still."], "values": {"filled_shells": {"Dy 5d": {"electrons_per_atom": 1.2, "centre_eV": -2.24, "lower_mark_eV": -4.2, "upper_mark_eV": -0.8}, "Si 3p": {"electrons_per_atom": 0.9, "centre_eV": -4.45, "lower_mark_eV": -7.2, "upper_mark_eV": -2.3}, "O 2p": {"electrons_per_atom": 5.1, "centre_eV": -2.61, "lower_mark_eV": -5.9, "upper_mark_eV": -0.8}, "Cl 3p": {"electrons_per_atom": 5.5, "centre_eV": -1.18, "lower_mark_eV": -2.6, "upper_mark_eV": -0.2}}, "shares_within_0.3_eV_of_the_valence_band_top_percent": {"Cl 3p": 88, "O 2p": 10, "Dy 5d": 1, "the rest": 1}, "shares_within_0.3_eV_of_the_conduction_band_bottom_percent": {"Dy 5d": 92, "O 2p": 2, "Cl 3p": 2, "the rest": 4}, "shares_of_the_highest_filled_state_percent": {"Cl 3p": 91, "O 2p": 8, "the rest": 1}, "shares_of_the_lowest_empty_state_percent": {"Dy 5d": 93, "O 2p": 4, "Cl 3p": 1, "the rest": 3}}, "structure": {"cell": {"a": 10.559, "b": 10.37, "c": 11.607, "beta": 103.25}, "sites": [["Dy", "4e", 0.25, 0.25, 0], ["Dy", "8j", 0.167, 0.2487, 0.6696], ["Si", "8j", 0.0364, 0.1455, 0.1446], ["O", "4g", 0, 0.1409, 0], ["O", "4i", 0.0483, 0, 0.1955], ["O", "8j", 0.0876, 0.2197, 0.8281], ["O", "8j", 0.1747, 0.2185, 0.1718], ["Cl", "4i", 0.2209, 0, 0.6651], ["Cl", "4i", 0.3126, 0, 0.0028], ["Cl", "4i", 0.3767, 0, 0.3578], ["Cl", "8j", 0.1054, 0.2207, 0.4201]], "relaxed_in": "r²SCAN", "starting_structure": "a calculated one from the Materials Project"}, "ground_state": {"method": "r²SCAN", "program": "our DFT code", "energy_above_hull_meV_per_atom": 0, "magnetic_order_without_4f_moments": "none"}, "run_times": {"this_property": ["Our DFT code, r²SCAN single point with density of states (32 atoms, 48 k-points, 320-point k-mesh for the density of states): 76 s on 16 vCPUs (AMD EPYC)."]}}